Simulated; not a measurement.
{"formula": "NaLiCuH3", "space_group": "P2_1/m", "property": "effective masses", "method": {"name": "r²SCAN without spin–orbit coupling or phonons, as the bare bands' conductivity masses, averaged over each edge's carriers at 300 K", "program": "The DFT code and BoltzTraP2 26.3.1", "known_error": "In our tests against HSE06 with spin–orbit coupling, r²SCAN's mean masses were 8% off for the electrons of 12 semiconductors and 13% off for the holes of nine, which were mostly too light."}, "notes": ["A carrier's mass is the harmonic mean over directions.", "The distance to the next band is the least at one k-point, among the states within 0.1 eV of the edge.", "Coordinates of k are in the reciprocal axes of the conventional cell.", "The remaining notes are on the crystal's structure and ground state.", "The gap in r²SCAN is typically 20 to 30% too narrow, by our tests."], "structure": {"cell": {"a": 6.425, "b": 3.03, "c": 7.218, "beta": 103.04}, "sites": [["Na", "2e", 0.2026, 0.25, 0.2069], ["Li", "2e", 0.6394, 0.25, 0.1327], ["Cu", "2e", 0.088, 0.25, 0.6231], ["H", "2e", 0.1158, 0.25, 0.8475], ["H", "2e", 0.5656, 0.25, 0.8618], ["H", "2e", 0.8307, 0.25, 0.4682]], "relaxed_in": "r²SCAN", "starting_structure": "a calculated one from the Alexandria database"}, "values": {"electron_mass_mₑ": 0.6, "electron_masses_by_direction_mₑ": {"at 8° from [101]": 0.36, "along [10−1]": 0.84, "along b": 0.92}, "electron_density_of_states_mass_mₑ": 1.0, "effective_density_of_conduction_states_at_300_K_per_cm3": 2.7e+19, "conduction_bottom_at": "near k = (0.02, 0, −0.25)", "distance_to_the_next_conduction_band_eV": 0.9, "hole_mass_mₑ": 1.1, "hole_masses_by_direction_mₑ": {"along b": 0.42, "at 10° from [101]": 3.7, "at 17° from [10−1]": 9.1}, "hole_density_of_states_mass_mₑ": 3.5, "effective_density_of_valence_states_at_300_K_per_cm3": 1.6e+20, "valence_top_at": "near k = (0.47, 0.32, −0.52)", "distance_to_the_next_valence_band_eV": 0.17}, "ground_state": {"method": "r²SCAN", "program": "dft", "energy_above_hull_meV_per_atom": 65, "magnetic_order": "none"}, "run_times": {"this_property": ["r²SCAN single point with band energies, 2 runs (12 atoms, 72 k-points): 6 s (bands at 2 k-points) and 11 s (bands at 110 k-points) on 4 vCPUs (Intel Xeon).", "r²SCAN single point with band energies, 4 runs (12 atoms, 72 k-points): from 5 s (bands at 262 k-points) to 8 s (bands at 320 k-points) on 16 vCPUs, summing to 26 s.", "BoltzTraP2, band interpolation and Boltzmann transport (12 atoms, 3 bands, 621 irreducible k-points): 7 s on 4 vCPUs (Intel Xeon).", "Together these used 8.5 vCPU-minutes."]}}